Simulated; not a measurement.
{"formula": "CsScO2", "space_group": "I-42d", "property": "refractive index and optical absorption", "method": {"name": "r²SCAN by independent particles, moved to HSE06's gap, without excitons, local fields, phonons or spin–orbit coupling", "program": "dft", "known_error": "In our tests on 54 crystals with direct gaps over 1.2 eV, it missed the refractive index measured below the gap by 3% on average, while Abbe numbers were about a quarter too high, and absorption near the edge was often only half the measured."}, "notes": ["The remaining notes are on the crystal's structure and ground state.", "The gap in r²SCAN is typically 20 to 30% too narrow, by our tests."], "structure": {"cell": {"a": 6.155, "c": 8.75}, "sites": [["Cs", "4a", 0, 0, 0], ["Sc", "4b", 0, 0, 0.5], ["O", "8d", 0.403, 0.25, 0.125]], "relaxed_in": "r²SCAN", "starting_structure": "a calculated one from the Alexandria database"}, "values": {"refractive_index_at_long_wavelengths": 1.8, "electronic_permittivity": 3.23, "refractive_index_at_589_nm": 1.83, "refractive_index_at_589_nm_by_polarisation": {"across c": 1.84, "along c": 1.81}, "birefringence_at_long_wavelengths": 0.021, "birefringence_at_589_nm": 0.022, "abbe_number": 37, "onset_of_direct_absorption_at_1_per_μm_eV": 6.0, "onset_above_band_gap_eV": 0.77, "onset_of_direct_absorption_at_10_per_μm_eV": 6.19, "direct_absorption_at_589_nm_per_μm": 0, "efficiency_of_an_ideal_solar_cell_0.5_μm_thick_by_direct_absorption_percent": 0.0}, "ground_state": {"method": "r²SCAN", "program": "dft", "energy_above_hull_meV_per_atom": 0, "magnetic_order": "none"}, "notes_on_the_results": {"notes": ["Every transition is moved up by 0.74 eV, which makes the least direct gap 5.23 eV, as in HSE06. That is also its band gap.", "The transition across r²SCAN's least direct gap, at Γ, is forbidden or nearly so: its Kane energy 2|p|²/m is under 0.01 eV. The first transition at that point whose mean Kane energy is 1 eV or more lies 0.87 eV higher.", "Direct absorption that is under 1 per μm, but can still matter in a thick piece, begins at the least direct gap of 5.23 eV.", "Up to 12 eV, the mean ε₂, smoothed by 0.1 eV, has peaks of 5.5 at 8.0 eV and 5.8 at 8.6 eV.", "The onsets share the error of HSE06's gap. In our tests on crystals other than halides to which it gave 4 to 6 eV, HSE06 missed 14 measured band gaps by 0.4 eV on average, nearly always too narrow, and 28 edges of absorption by as much, either way."]}, "run_times": {"this_property": ["HSE06 single point with band energies (8 atoms, 3×3×3 k-mesh, bands at 4 k-points): 11 s on 16 vCPUs (AMD EPYC).", "r²SCAN single point with independent-particle optics (8 atoms, 5×5×5 k-mesh, 75 bands, k·p interpolation between the k-points): 25 s on 4 vCPUs (AMD EPYC).", "r²SCAN single point with independent-particle optics (8 atoms, 5×5×5 k-mesh, 1 k-point for the optics, 28 empty bands): 10 s on 4 vCPUs (AMD EPYC).", "Together these used 5.3 vCPU-minutes."]}}